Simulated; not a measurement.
{"material": "amorphous SiO₂/largely crystalline HfO₂ with an oxide layer of 50% Hg and 50% Sn", "family": "dipole layers between amorphous silica and largely crystalline hafnia", "design": {"dopant": "Hg", "codopant": "Sn", "share": 50}, "added_cations_1e14_per_cm2": {"Hg": 3.63, "Sn": 3.63}, "method": "Learned potentials made this structure. NEP89 quenched the two films, and PET-MAD relaxed them, and then, with every mass set to 25 u, melted the middle of the stack at 5000 K, held it at 3200 K for 4.5 ps, cooled it to 1400 K in 9 ps and then to 100 K, and relaxed it. r²SCAN at 500 eV (PAW, Γ point, dipole correction) then relaxed it for up to 12 steps, towards 0.12 eV/Å. Atoms tagged 0 stayed where the potentials put them, and those tagged 2 moved as one body. The undoped stacks' and crystalline oxides' values were calculated beforehand in the DFT code, with the same PAW files. A threshold shift is the vacuum step of a blank, which is the same stack with a layer of HfO₂, less this stack's.", "check_against_measurements": "This method missed its check: for six elements, differences between mean shifts were 0.32 V off, where 0.25 was allowed and predicting no change gives 0.44. That supports a large change's direction, and not its size. The other quantities are unchecked. No measured shift was compared for Hg. No measured shift was compared for Sn.", "limits": "There is no silicon channel, gate metal or fixed charge, and the layer was put at the interface by hand. The potentials have no explicit long-range electrostatics. PET-MAD's energies favour large dipoles more than r²SCAN's do, so it probably exaggerates differences between layers. The slab's free faces can set its gap. The melt's height is fixed by an assumed volume for each oxide, which the added thickness mostly repeats.", "note": "This is one small glass. Its step scatters from glass to glass by 0.6 to 1.2 V, depending on the layer, so only the mean of many is a prediction. A state's shares are as the DFT code divides it among the atoms, and another division would give other shares.", "zero_of_the_shifts": "The blank only adds HfO₂ to HfO₂, which should shift nothing, yet its vacuum step lies 0.26 ± 0.05 V from that of the stack with no layer, for an unknown cause. So the zero of these shifts is unsure by about that much, and those from the blank were mostly more negative than the measured ones.", "threshold_shift_of_all_cells_V": {"mean": -0.387, "standard_error": 0.074, "cells": 104, "mean_from_the_stack_with_no_layer": -0.126}, "r2SCAN": {"vacuum_step_hafnia_less_silica_eV": -1.452, "slab_gap_eV": 3.429, "highest_filled_state_shares": {"Si": 0.01, "O": 0.95, "Hf": 0.03, "Sn": 0.0, "Hg": 0.01}, "lowest_empty_state_shares": {"Si": 0.03, "O": 0.56, "Hf": 0.06, "Sn": 0.13, "Hg": 0.23}, "threshold_shift_V": -0.414, "largest_force_left_eV_per_angstrom": 0.06, "dopants": {"Hg": {"effective_coordination_number": 2.04, "oxygen_bond_angstrom": 2.006, "share_of_its_oxygens_on_Si": 0.5, "share_of_its_oxygens_on_Hf": 0.62}, "Sn": {"effective_coordination_number": 5.83, "oxygen_bond_angstrom": 2.069, "share_of_its_oxygens_on_Si": 0.4, "share_of_its_oxygens_on_Hf": 0.75}}, "Si_O_Si_bridges": 38, "oxygens_on_one_Si": 20, "O_O_bonds": 0}, "structure_from_the_learned_potentials": {"cell_angstrom": [10.5, 10.5, 29.0], "elements": "Si O O O O Si O Si O O O O O O O O Si O O O O Si Si O Si Si Si Si O O O O O O O O O Si O O O Si Si O O O Si O Si Si Si Si O O Si O O O O O O O Si Si O O Si Si O Si O O O O O O O Hf O O O O O O Hf Hf Hf Hf Hf Hf Hf O O Hf Hf Hf Hf Hf Hf Hf Hf Hf Hf O O O O O Hf O O O Hf O O Hf O O O O O O O O O O O O O Hf O O Hf O O O O O Hf O O O O O O Sn Sn O O Hg Sn O O Hg O O O O O O Hg O Hg Sn", "tags": "00000110011001011111111110001000100000011011111001110100100101001111111022111212111212111222212111111221221221112122111222122212221122221112211211111111111111111111", "positions_angstrom": [[9.438, 1.567, 7.274], [3.667, 6.087, 7.433], [10.252, 8.343, 5.654], [7.912, 2.169, 7.427], [0.241, 3.894, 8.555], [0.096, 8.388, 12.07], [10.247, 0.441, 15.878], [0.986, 3.529, 7.182], [6.335, 0.138, 7.188], [7.148, 5.511, 11.12], [6.914, 7.695, 14.132], [3.45, 8.221, 8.957], [4.907, 9.695, 5.297], [7.76, 0.632, 11.273], [9.073, 8.654, 8.153], [1.988, 2.683, 16.361], [2.29, 3.644, 15.006], [5.081, 6.692, 16.538], [0.25, 5.127, 11.006], [2.476, 7.401, 16.091], [4.169, 7.485, 13.978], [6.449, 6.852, 10.625], [8.904, 0.979, 15.175], [3.176, 2.534, 14.209], [9.947, 4.81, 9.62], [6.342, 1.71, 7.544], [2.511, 9.424, 8.367], [1.383, 8.343, 5.857], [10.366, 0.669, 11.219], [2.467, 2.821, 7.304], [5.47, 8.047, 7.237], [5.261, 2.635, 6.728], [8.641, 3.905, 12.626], [9.355, 0.16, 6.493], [1.267, 4.969, 6.508], [10.402, 2.577, 6.418], [9.43, 6.233, 8.894], [3.481, 10.419, 5.708], [10.253, 1.352, 8.668], [1.734, 10.272, 9.494], [5.446, 6.553, 9.382], [2.72, 5.62, 6.187], [3.559, 6.215, 16.374], [6.565, 2.966, 11.366], [6.1, 1.671, 9.18], [5.623, 7.383, 11.895], [0.619, 9.671, 16.243], [7.583, 8.795, 5.908], [6.082, 9.27, 6.373], [6.419, 1.461, 10.779], [5.626, 6.91, 13.478], [9.124, 7.721, 9.452], [2.229, 6.995, 5.423], [9.374, 9.374, 12.679], [9.071, 9.065, 6.564], [2.196, 9.582, 5.138], [2.141, 10.138, 15.844], [1.453, 8.596, 7.463], [3.56, 4.339, 5.52], [7.663, 7.841, 10.168], [3.37, 10.364, 7.349], [10.307, 8.218, 10.482], [4.518, 7.212, 8.246], [3.714, 2.834, 6.207], [9.087, 1.308, 13.561], [8.676, 3.845, 9.973], [9.096, 0.438, 12.183], [7.748, 4.046, 11.292], [1.717, 2.246, 10.348], [0.745, 1.038, 9.901], [5.174, 0.749, 11.522], [3.457, 1.497, 5.277], [0.199, 9.881, 21.835], [3.704, 2.107, 22.043], [1.78, 3.54, 20.076], [7.126, 3.548, 18.201], [7.158, 1.02, 18.169], [7.202, 0.635, 23.424], [5.489, 3.49, 20.204], [7.198, 9.88, 21.837], [2.096, 0.781, 19.952], [1.944, 6.093, 20.054], [0.16, 6.526, 18.283], [5.45, 7.042, 23.855], [7.177, 4.849, 19.743], [3.702, 0.633, 23.423], [8.83, 2.246, 18.357], [7.17, 10.181, 19.712], [8.821, 7.469, 18.473], [1.95, 8.472, 22.32], [8.951, 3.225, 22.339], [8.949, 4.599, 23.809], [1.952, 1.785, 23.859], [8.883, 7.834, 14.625], [5.451, 8.472, 22.319], [1.916, 7.498, 18.509], [2.611, 8.627, 14.384], [5.508, 2.263, 18.408], [5.576, 7.471, 18.378], [3.612, 4.85, 19.761], [3.739, 10.04, 19.692], [7.2, 5.891, 23.434], [3.7, 5.892, 23.434], [5.462, 8.747, 20.209], [8.95, 7.04, 23.855], [5.449, 9.846, 23.786], [7.12, 8.786, 18.27], [1.948, 4.599, 23.808], [5.452, 3.223, 22.34], [5.266, 2.23, 16.202], [8.52, 2.208, 16.128], [0.571, 9.156, 17.811], [0.2, 5.891, 23.433], [1.836, 8.78, 20.129], [3.699, 4.631, 21.854], [0.201, 0.635, 23.423], [0.407, 8.565, 15.067], [8.915, 3.479, 20.151], [8.861, 7.689, 16.512], [0.2, 4.633, 21.853], [5.45, 4.6, 23.808], [7.201, 4.633, 21.853], [1.012, 4.2, 14.194], [0.201, 2.11, 22.044], [8.953, 9.844, 23.788], [1.949, 7.041, 23.853], [5.349, 0.78, 19.849], [3.701, 7.355, 22.038], [0.2, 7.354, 22.036], [8.951, 8.47, 22.32], [7.252, 6.24, 18.23], [8.932, 0.791, 19.896], [1.952, 3.224, 22.34], [8.952, 1.784, 23.861], [7.2, 7.354, 22.037], [7.203, 2.109, 22.045], [9.181, 5.74, 14.645], [10.078, 7.071, 12.883], [0.115, 4.995, 19.756], [5.454, 1.784, 23.862], [1.952, 9.846, 23.788], [8.902, 6.034, 20.062], [9.126, 8.803, 20.043], [3.696, 9.88, 21.835], [10.27, 3.876, 18.02], [10.191, 5.046, 12.948], [2.028, 2.244, 18.468], [4.093, 10.209, 14.481], [3.232, 4.905, 15.468], [3.437, 1.556, 11.033], [0.237, 10.288, 19.77], [3.727, 3.384, 18.386], [3.747, 8.551, 18.312], [9.67, 4.76, 16.31], [8.03, 10.058, 15.122], [1.583, 8.735, 12.609], [3.647, 0.901, 17.828], [3.139, 5.891, 17.941], [0.247, 1.344, 18.326], [5.793, 5.316, 13.635], [5.699, 3.823, 14.956], [5.288, 6.008, 19.754], [6.082, 10.04, 14.66], [3.503, 1.214, 15.758]]}, "structure_after_r2SCAN": {"cell_angstrom": [10.5, 10.5, 29.0], "elements": "Si O O O O Si O Si O O O O O O O O Si O O O O Si Si O Si Si Si Si O O O O O O O O O Si O O O Si Si O O O Si O Si Si Si Si O O Si O O O O O O O Si Si O O Si Si O Si O O O O O O O Hf O O O O O O Hf Hf Hf Hf Hf Hf Hf O O Hf Hf Hf Hf Hf Hf Hf Hf Hf Hf O O O O O Hf O O O Hf O O Hf O O O O O O O O O O O O O Hf O O Hf O O O O O Hf O O O O O O Sn Sn O O Hg Sn O O Hg O O O O O O Hg O Hg Sn", "tags": "00000110011001011111111110001000100000011011111001110100100101001111111022111212111212111222212111111221221221112122111222122212221122221112211211111111111111111111", "positions_angstrom": [[9.438, 1.567, 7.274], [3.667, 6.087, 7.433], [10.252, 8.343, 5.654], [7.912, 2.169, 7.427], [0.241, 3.894, 8.555], [-0.088, 8.478, 11.972], [9.936, 0.591, 15.682], [0.986, 3.529, 7.182], [6.335, 0.138, 7.188], [7.151, 5.594, 11.169], [6.571, 7.845, 13.983], [3.45, 8.221, 8.957], [4.907, 9.695, 5.297], [7.725, 0.762, 11.07], [9.073, 8.654, 8.153], [1.57, 2.708, 16.141], [1.901, 3.669, 14.814], [4.601, 6.746, 16.324], [0.13, 5.096, 10.982], [2.02, 7.404, 15.798], [3.865, 7.568, 13.751], [6.394, 6.868, 10.572], [8.595, 1.1, 14.964], [2.764, 2.562, 13.99], [9.879, 4.793, 9.575], [6.342, 1.71, 7.544], [2.511, 9.424, 8.367], [1.383, 8.343, 5.857], [10.348, 0.676, 11.185], [2.467, 2.821, 7.304], [5.47, 8.047, 7.237], [5.261, 2.635, 6.728], [8.495, 3.831, 12.507], [9.355, 0.16, 6.493], [1.267, 4.969, 6.508], [10.402, 2.577, 6.418], [9.43, 6.233, 8.894], [3.481, 10.419, 5.708], [10.253, 1.352, 8.668], [1.748, 10.282, 9.493], [5.462, 6.476, 9.312], [2.72, 5.62, 6.187], [3.096, 6.24, 16.152], [6.377, 3.056, 11.235], [5.978, 1.677, 9.136], [5.442, 7.429, 11.73], [0.255, 9.784, 16.014], [7.583, 8.795, 5.908], [6.082, 9.27, 6.373], [6.324, 1.52, 10.713], [5.336, 7.005, 13.32], [9.071, 7.71, 9.419], [2.229, 6.995, 5.423], [9.144, 9.437, 12.516], [9.071, 9.065, 6.564], [2.196, 9.582, 5.138], [1.802, 10.196, 15.657], [1.453, 8.596, 7.463], [3.56, 4.339, 5.52], [7.61, 7.856, 10.125], [3.37, 10.364, 7.349], [10.244, 8.268, 10.394], [4.518, 7.212, 8.246], [3.714, 2.834, 6.207], [8.926, 1.409, 13.386], [8.544, 3.883, 9.858], [8.996, 0.522, 12.04], [7.619, 4.065, 11.186], [1.7, 2.261, 10.342], [0.754, 1.04, 9.886], [5.165, 0.769, 11.554], [3.457, 1.497, 5.277], [-0.334, 9.997, 21.563], [3.171, 2.223, 21.771], [1.256, 3.641, 19.814], [6.617, 3.661, 17.934], [6.658, 1.129, 17.92], [6.669, 0.751, 23.152], [4.976, 3.609, 19.939], [6.665, 9.997, 21.565], [1.598, 0.879, 19.696], [1.44, 6.197, 19.815], [-0.346, 6.635, 18.042], [4.917, 7.158, 23.583], [6.661, 4.965, 19.472], [3.169, 0.75, 23.15], [8.329, 2.359, 18.107], [6.67, 10.287, 19.445], [8.306, 7.58, 18.216], [1.417, 8.588, 22.048], [8.418, 3.342, 22.067], [8.416, 4.716, 23.537], [1.419, 1.901, 23.587], [8.552, 7.963, 14.4], [4.918, 8.588, 22.047], [1.412, 7.58, 18.269], [2.336, 8.709, 14.217], [5.01, 2.358, 18.19], [5.077, 7.582, 18.131], [3.102, 4.95, 19.503], [3.245, 10.141, 19.421], [6.667, 6.008, 23.162], [3.167, 6.008, 23.161], [4.949, 8.853, 19.932], [8.417, 7.157, 23.583], [4.916, 9.962, 23.514], [6.609, 8.902, 17.991], [1.415, 4.716, 23.536], [4.919, 3.34, 22.068], [4.83, 2.322, 15.994], [8.119, 2.3, 15.905], [0.158, 9.278, 17.575], [-0.333, 6.007, 23.16], [1.313, 8.884, 19.872], [3.166, 4.748, 21.582], [-0.332, 0.751, 23.151], [0.033, 8.694, 14.845], [8.393, 3.594, 19.885], [8.475, 7.857, 16.282], [-0.334, 4.749, 21.581], [4.917, 4.716, 23.536], [6.668, 4.75, 21.581], [0.619, 4.277, 14.089], [-0.332, 2.226, 21.772], [8.42, 9.96, 23.516], [1.416, 7.157, 23.581], [4.852, 0.883, 19.623], [3.168, 7.471, 21.766], [-0.333, 7.471, 21.764], [8.418, 8.587, 22.048], [6.748, 6.355, 17.961], [8.43, 0.896, 19.634], [1.42, 3.34, 22.067], [8.419, 1.9, 23.589], [6.667, 7.471, 21.765], [6.67, 2.226, 21.773], [8.744, 5.862, 14.406], [9.889, 7.155, 12.76], [-0.4, 5.11, 19.502], [4.92, 1.9, 23.59], [1.419, 9.963, 23.516], [8.385, 6.144, 19.802], [8.602, 8.923, 19.772], [3.163, 9.996, 21.563], [9.778, 3.978, 17.767], [9.891, 5.141, 12.829], [1.528, 2.335, 18.232], [3.769, 10.304, 14.295], [2.876, 4.907, 15.258], [3.396, 1.573, 11.104], [-0.262, 10.394, 19.506], [3.217, 3.462, 18.151], [3.232, 8.631, 18.049], [9.205, 4.896, 16.079], [7.719, 10.195, 14.845], [1.383, 8.88, 12.467], [3.205, 0.979, 17.614], [2.604, 5.941, 17.692], [-0.255, 1.463, 18.102], [5.518, 5.414, 13.497], [5.323, 3.909, 14.78], [4.771, 6.114, 19.487], [5.768, 10.198, 14.398], [3.112, 1.28, 15.556]]}, "run_times": ["melt and quench of 2 cells with the learned potential PET-MAD, 64 runs (164 atoms): 2,399 to 5,592 s each on 4 vCPUs (AMD EPYC, Intel Xeon).", "r²SCAN relaxation, 123 runs (164 atoms): 128 to 1,615 s each on 16 vCPUs (AMD EPYC, Intel Xeon).", "HSE06 single point, 4 runs (164 atoms): 412 to 1,012 s each on 16 vCPUs (AMD EPYC, Intel Xeon)."]}